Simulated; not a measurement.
{"formula": "C9H16B9CoP2", "space_group": "P-1", "property": "relaxed structure and formation energy", "method": {"name": "r²SCAN+rVV10", "program": "dft", "known_error": "On molecular and organic crystals with hydrogen in our tests, none with a Hubbard U, it put 14 formation energies 0.1 eV per atom below their measured enthalpies, and made volumes 5% too small, on average. Its competing phases and elements may have used any of our builds. Put on one zero, their energies agreed within 0.13 meV per atom in nine of ten, but about one magnetic run in fifty ended in another state."}, "notes": ["The hull is built from a list of measured and predicted phases of these elements, in the same method. Most of those were relaxed by a learned potential and then loosely by DFT, which in a few left the potential's cell as it was.", "In our tests the cohesive energies of 22 transition metals missed by 0.4 eV per atom on average, and a compound carries its elements' errors in proportion.", "The formation energy leaves out zero-point energy, which matters with so much hydrogen.", "The cohesive energy is relative to free atoms, and not to free molecules.", "An organic compound can lie far above the hull and still keep, since its bonds change only over high barriers.", "The groups are judged by their atoms' distances, and leave out bonds to metals.", "A label such as B1 counts that element's sites, in the structure's order.", "Our list of phases has no other structure of this formula, so none was compared."], "caution": "Some of these results are doubtful; see the notes after them.", "values": {"formation_energy_eV_per_atom": -0.063, "energy_above_hull_meV_per_atom": 188, "cohesive_energy_eV_per_atom": 4.81, "band_gap_eV": 1.91, "gap_is_direct": false, "least_direct_gap_eV": 1.94, "density_g_per_cm3": 1.59, "volume_Å3_per_atom": 9.68, "magnetic_order": "none", "covalent_groups_of_non_metals_per_formula_unit": {"B9P2H9": 1, "C9H7": 1}, "dimensions_of_bonding": 0, "is_polar": false, "nearest_neighbours_Å": {"C–H": 1.08, "B–H": 1.19, "C–C": 1.37, "B–P": 2.0, "Co–C": 2.02}, "neighbours": {"Co": "5 C at 2.02 to 2.17 Å, 3 B (1 at 2.07, 1 at 2.10 and 1 at 2.12 Å) and 2 P at 2.25 and 2.26 Å", "B1, B4 and B6": "1 H at 1.19 to 1.20 Å and 5 B at 1.76 to 1.79 Å", "B2": "1 H at 1.20 Å, 4 B at 1.79 Å and 1 Co at 2.07 Å", "B3 and B7": "1 H at 1.19 to 1.20 Å, 3 B at 1.77 to 1.85 Å, 1 P at 2.03 Å and 1 Co at 2.10 to 2.12 Å", "B5 and B8": "1 H at 1.19 Å, 4 B at 1.76 to 1.85 Å and 1 P at 2.00 Å", "B9": "1 H at 1.19 Å, 3 B (1 at 1.77 and 2 at 1.81 Å) and 2 P at 2.07 and 2.09 Å", "C1, C2 and C3": "1 H at 1.08 Å, 2 C at 1.42 to 1.44 Å (C–C–C 108 to 109°) and 1 Co at 2.02 to 2.06 Å", "C4 and C5": "3 C at 1.42 to 1.45 Å and 1 Co at 2.14 to 2.17 Å", "C6, C7, C8 and C9": "1 H at 1.08 Å and 2 C at 1.37 to 1.42 Å (C–C–C 118 to 122°)", "P1 and P2": "3 B at 2.00 to 2.09 Å, 1 Co at 2.25 to 2.26 Å and 1 P at 2.34 Å", "H1, H5, H8, H10, H12, H13 and H14": "1 C at 1.08 Å", "H2, H3, H4, H6, H7, H9, H11, H15 and H16": "1 B at 1.19 to 1.20 Å"}, "lowest_mixture_of_other_formulas": [{"formula": "CH4", "space_group": "I-43m", "share_of_atoms": 0.54, "formation_energy_eV_per_atom": -0.258, "structure_is_from": "the Materials Project"}, {"formula": "B6P", "space_group": "R-3m", "share_of_atoms": 0.227, "formation_energy_eV_per_atom": -0.326, "structure_is_from": "the Materials Project"}, {"formula": "C", "share_of_atoms": 0.135}, {"formula": "CoB", "space_group": "Pnma", "share_of_atoms": 0.054, "formation_energy_eV_per_atom": -0.302, "structure_is_from": "the Materials Project"}, {"formula": "BP", "space_group": "F-43m", "share_of_atoms": 0.043, "formation_energy_eV_per_atom": -0.495, "structure_is_from": "the Materials Project"}], "energy_above_that_mixture_meV_per_atom": 188}, "structure": {"cell": {"a": 7.082, "b": 9.096, "c": 11.712, "alpha": 75.49, "beta": 85.13, "gamma": 78.92}, "sites": [["Co", "2i", 0.1921, 0.4521, 0.2559], ["B", "2i", 0.0044, 0.1851, 0.8411], ["B", "2i", 0.0165, 0.6514, 0.2825], ["B", "2i", 0.0229, 0.6277, 0.1349], ["B", "2i", 0.1333, 0.8106, 0.28], ["B", "2i", 0.1558, 0.7731, 0.0418], ["B", "2i", 0.2186, 0.8814, 0.1336], ["B", "2i", 0.2518, 0.6198, 0.3382], ["B", "2i", 0.3803, 0.765, 0.2407], ["B", "2i", 0.3998, 0.7397, 0.0913], ["C", "2i", 0.0087, 0.6854, 0.7046], ["C", "2i", 0.0794, 0.316, 0.4], ["C", "2i", 0.1358, 0.256, 0.2182], ["C", "2i", 0.279, 0.2483, 0.3912], ["C", "2i", 0.3138, 0.2091, 0.2781], ["C", "2i", 0.3558, 0.8868, 0.6767], ["C", "2i", 0.3891, 0.844, 0.5668], ["C", "2i", 0.4325, 0.2229, 0.4677], ["C", "2i", 0.4992, 0.8597, 0.7546], ["P", "2i", 0.2885, 0.553, 0.068], ["P", "2i", 0.4677, 0.5464, 0.2287], ["H", "2i", 0.0084, 0.3585, 0.4736], ["H", "2i", 0.0818, 0.8946, 0.3448], ["H", "2i", 0.1024, 0.4113, 0.9064], ["H", "2i", 0.1225, 0.3675, 0.654], ["H", "2i", 0.1144, 0.2464, 0.1303], ["H", "2i", 0.1275, 0.827, 0.9399], ["H", "2i", 0.1542, 0.1, 0.8619], ["H", "2i", 0.1576, 0.6402, 0.7249], ["H", "2i", 0.2319, 1.0126, 0.0927], ["H", "2i", 0.213, 0.9434, 0.6987], ["H", "2i", 0.2912, 0.5746, 0.4398], ["H", "2i", 0.2704, 0.8673, 0.5083], ["H", "2i", 0.407, 0.2533, 0.552], ["H", "2i", 0.4726, 0.8935, 0.8377], ["H", "2i", 0.4655, 0.2322, 0.9726], ["H", "2i", 0.5063, 0.8128, 0.2726]], "relaxed_in": "r²SCAN+rVV10", "before_relaxation": {"source": "a measured one from the Crystallography Open Database", "space_group": "P-1", "cell": {"a": 7.162, "b": 9.209, "c": 11.859, "alpha": 75.53, "beta": 85.44, "gamma": 78.11}, "sites": [["Co", "2i", 0.1931, 0.4483, 0.2568], ["B", "2i", 0.0034, 0.1878, 0.8406], ["B", "2i", 0.0177, 0.6504, 0.2817], ["B", "2i", 0.0218, 0.626, 0.1351], ["B", "2i", 0.1348, 0.8065, 0.28], ["B", "2i", 0.1552, 0.7686, 0.0432], ["B", "2i", 0.2188, 0.876, 0.1347], ["B", "2i", 0.2538, 0.6156, 0.3387], ["B", "2i", 0.3806, 0.7585, 0.2413], ["B", "2i", 0.399, 0.7331, 0.0933], ["C", "2i", 0.0053, 0.6874, 0.7036], ["C", "2i", 0.0825, 0.3136, 0.3992], ["C", "2i", 0.1374, 0.2534, 0.2202], ["C", "2i", 0.2811, 0.247, 0.3901], ["C", "2i", 0.3147, 0.208, 0.279], ["C", "2i", 0.355, 0.8878, 0.6774], ["C", "2i", 0.3878, 0.8453, 0.5686], ["C", "2i", 0.4363, 0.2206, 0.4663], ["C", "2i", 0.4975, 0.861, 0.7539], ["P", "2i", 0.2882, 0.5489, 0.0703], ["P", "2i", 0.4678, 0.5403, 0.2294], ["H", "2i", 0.016, 0.348, 0.4681], ["H", "2i", 0.0867, 0.8846, 0.3398], ["H", "2i", 0.101, 0.4081, 0.8978], ["H", "2i", 0.1071, 0.3717, 0.6578], ["H", "2i", 0.1161, 0.2404, 0.1413], ["H", "2i", 0.1213, 0.8232, 0.9497], ["H", "2i", 0.1424, 0.1056, 0.8595], ["H", "2i", 0.1446, 0.6536, 0.7195], ["H", "2i", 0.2253, 0.9996, 0.0992], ["H", "2i", 0.2304, 0.936, 0.697], ["H", "2i", 0.2783, 0.5749, 0.4346], ["H", "2i", 0.2835, 0.8637, 0.5189], ["H", "2i", 0.4172, 0.2483, 0.539], ["H", "2i", 0.473, 0.8874, 0.8269], ["H", "2i", 0.4794, 0.2363, 0.9673], ["H", "2i", 0.491, 0.8064, 0.2744]]}}, "measured": ["Measured at 100 K: a = 7.162 Å, b = 9.209 Å, c = 11.859 Å, α = 75.53°, β = 85.44° and γ = 78.11° (McLellan et al., Dalton transactions, 2011; COD 7016248). The relaxed volume is 3.3% smaller. In the measured cell, the relaxed fractional coordinates put every atom but H within 0.07 Å of its measured place, and every H within 0.18 Å. A measured place of H is often rough, above all where it was found with X-rays, which hardly see H and put it too near the atom that it is bonded to."], "notes_on_the_results": {"notes": ["DFT reaches this structure both by itself and after a learned potential has taken the relaxation's first steps. No distortion of lower symmetry was looked for, except any that an order of spins or orbitals brings, so the crystal may be unstable against one.", "The strongest bonds, judged by their lengths, form separate CoB₉C₉P₂H₁₆ groups, and the shortest contact between those is H–H at 2.10 Å. Between atoms other than H it is C–C at 3.29 Å.", "The formation energy is relative to ferromagnetic fcc Co (lower in r²SCAN+rVV10 than its usual form), α-rhombohedral B, graphite, black P (measured enthalpies usually start from red P or else from white P, which lies higher) and H₂ molecules.", "No moments survive from a start with parallel spins.", "The band gap is indirect, from the zone-boundary point k = (0.5, 0, 0) to the zone-boundary point k = (0.5, 0, 0.5). At their nearest, the two edges' k-points lie 0.28 Å⁻¹ apart. The least direct gap lies at a point near k = (0.5, 0.08, −0.24). Here k is in the reciprocal axes of the conventional cell.", "In our tests on crystals of molecules, so narrow a gap in r²SCAN+rVV10 was typically 40 to 50% narrower than HSE06's."]}, "run_times": {"relaxation_and_ground_state": ["The learned potential PET-OMat, first guess at the structure, which DFT may not use (74 atoms): 28 s on 4 vCPUs (Intel Xeon).", "r²SCAN+rVV10 single point, 2 runs (74 atoms, spin-polarised): 14 s (12 k-points) and 16 s (18 k-points) on 16 vCPUs (AMD EPYC).", "r²SCAN+rVV10 relaxation, 4 runs (74 atoms): from 14 s (18 k-points, 2 steps) to 31 s (12 k-points, 12 steps) on 16 vCPUs, summing to 86 s.", "r²SCAN+rVV10 single point with band energies, 3 runs (74 atoms, 18 k-points): from 15 s (bands at 15 k-points) to 42 s (bands at 96 k-points) on 16 vCPUs (Intel Xeon), summing to 89 s.", "Together these used 57 vCPU-minutes."]}}